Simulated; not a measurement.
{"formula": "LiCdZnF6", "space_group": "P4_2nm", "property": "relaxed structure and formation energy", "method": {"name": "r²SCAN", "program": "dft", "known_error": "On oxides and halides in our tests, it missed measured formation enthalpies by 0.07 eV per atom and volumes by 1% on average. Its competing phases and elements may have used any of our builds. Put on one zero, their energies agreed within 0.13 meV per atom in nine of ten, but about one magnetic run in fifty ended in another state."}, "notes": ["A learned potential took the relaxation's first steps, and DFT finished it. No distortion of lower symmetry was looked for, except any that an order of spins or orbitals brings, so the crystal may be unstable against one.", "The hull is built from a list of measured and predicted phases of these elements, in the same method. Most of those were relaxed by a learned potential and then loosely by DFT, which in a few left the potential's cell as it was.", "The states at the Fermi level are averaged over about 0.1 eV.", "A label such as F1 counts that element's sites, in the structure's order.", "The formation energy is relative to bcc Li, hcp Cd, hcp Zn and F₂ molecules.", "Our list of phases has no other structure of this formula, so none was compared.", "Without a U, r²SCAN can turn an insulating oxide or halide with moments into a metal.", "r²SCAN can give a metal moments that are too large, or that the real one lacks, and can choose the wrong order."], "caution": "Some of these results are doubtful; see the notes after them.", "values": {"formation_energy_eV_per_atom": -2.359, "energy_above_hull_meV_per_atom": 46, "cohesive_energy_eV_per_atom": 3.4, "band_gap_eV": 0.0, "states_at_fermi_level_per_eV_per_atom": 0.26, "unenhanced_sommerfeld_coefficient_mJ_per_K2_per_mol_of_atoms": 0.61, "density_g_per_cm3": 4.59, "volume_Å3_per_atom": 12.02, "magnetic_order": "ferromagnetic", "kind_of_order_is_decided_in_this_method": false, "net_moment_μB_per_formula_unit": 1.0, "dimensions_of_bonding": 3, "is_polar": true, "nearest_neighbours_Å": {"Zn–F": 1.93, "Li–F": 2.0, "Cd–F": 2.13}, "neighbours": {"Li": "6 F (2 at 2.00, 2 at 2.06 and 2 at 2.12 Å) [LiF₆ octahedron, angles 73 to 101°]", "Cd": "6 F (2 at 2.13, 2 at 2.19 and 2 at 2.20 Å) [CdF₆ octahedron, angles 76 to 101°]", "Zn": "6 F (2 at 1.93, 2 at 1.98 and 2 at 1.99 Å) [ZnF₆ octahedron, angles 76 to 99°]", "F1": "1 Zn at 1.99 Å, 1 Li at 2.06 Å and 1 Cd at 2.13 Å", "F2": "1 Zn at 1.98 Å, 1 Li at 2.00 Å and 1 Cd at 2.20 Å", "F3": "1 Zn at 1.93 Å, 1 Li at 2.12 Å and 1 Cd at 2.19 Å"}, "shortest_distances_of_other_pairs_Å": {"Cd–Zn": 3.17, "Li–Zn": 3.22, "Li–Cd": 3.23}, "lowest_mixture_of_other_formulas": [{"formula": "CdF2", "space_group": "Fm-3m", "share_of_atoms": 0.333, "formation_energy_eV_per_atom": -2.495, "structure_is_from": "the Materials Project"}, {"formula": "ZnF2", "space_group": "P4_2/mnm", "share_of_atoms": 0.333, "formation_energy_eV_per_atom": -2.591, "structure_is_from": "the Materials Project"}, {"formula": "LiF", "space_group": "Fm-3m", "share_of_atoms": 0.222, "formation_energy_eV_per_atom": -3.171, "structure_is_from": "the Materials Project"}, {"formula": "F2", "space_group": "C2/c", "share_of_atoms": 0.111, "formation_energy_eV_per_atom": -0.048, "structure_is_from": "the Materials Project"}], "energy_above_that_mixture_meV_per_atom": 46}, "structure": {"cell": {"a": 4.742, "c": 9.623}, "sites": [["Li", "2a", 0, 0, 0], ["Cd", "2a", 0, 0, 0.3358], ["Zn", "2a", 0, 0, 0.6655], ["F", "4c", 0.1829, 0.1829, 0.8285], ["F", "4c", 0.2021, 0.2021, 0.5158], ["F", "4c", 0.2129, 0.2129, 0.1628]], "relaxed_in": "r²SCAN", "before_relaxation": {"source": "a calculated one from the Alexandria database", "space_group": "P4_2nm", "cell": {"a": 4.862, "c": 9.758}, "sites": [["Li", "2a", 0, 0, 0], ["Cd", "2a", 0, 0, 0.3328], ["Zn", "2a", 0, 0, 0.6657], ["F", "4c", 0.1817, 0.1817, 0.8276], ["F", "4c", 0.1984, 0.1984, 0.5133], ["F", "4c", 0.2087, 0.2087, 0.1602]]}}, "notes_on_the_results": {"notes": ["Through its 6 F, Li shares edges with 1 Cd and 1 Zn, and corners with 4 Cd and 4 Zn. Through its 6 F, Cd shares edges with 1 Li and 1 Zn, and corners with 4 Li and 4 Zn. Through its 6 F, Zn shares edges with 1 Li and 1 Cd, and corners with 4 Li and 4 Cd.", "The magnetic order is undecided, since the lowest states are too close to rank with confidence.", "It has no gap, as the valence and conduction bands overlap, by at least 0.33 eV."]}, "run_times": {"relaxation_and_ground_state": ["The learned potential PET-MAD, first guess at the structure, which DFT may not use (18 atoms): 10 s on 4 vCPUs (AMD EPYC).", "r²SCAN single point, 6 runs (18 atoms): from 22 s (100 k-points, light settings) to 48 s (100 k-points, spin-polarised, light settings) on 4 vCPUs (Intel Xeon), summing to 3.8 min.", "r²SCAN single point, 11 runs (spin-polarised): from 12 s (18 atoms, 256 k-points, light settings) to 2.0 min (72 atoms, 64 k-points, light settings) on 16 vCPUs (Intel Xeon), summing to 7.4 min.", "r²SCAN relaxation (18 atoms, 192 k-points, spin-polarised, 6 steps): 41 s on 16 vCPUs (Intel Xeon).", "r²SCAN single point with band energies, 4 runs (18 atoms, 512 k-points, spin-polarised): from 28 s (bands at 20 k-points) to 2.3 min (bands at 339 k-points) on 16 vCPUs (Intel Xeon), summing to 4.5 min.", "Together these used 3.6 vCPU-hours."]}}